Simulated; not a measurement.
{"formula": "ScZrGaAl", "space_group": "P2/m", "property": "electric field gradients and quadrupole couplings", "method": {"name": "r²SCAN", "program": "dft", "known_error": "In our tests on 74 crystals, none a known magnet or with a U, 83 quadrupole couplings lay typically 10% from the measured ones, but small ones can be far off, and in four salts with nearly degenerate d orbitals Fe's Mössbauer splittings were mostly 1.6 to 3 times too large."}, "notes": ["The gradients are for atoms at rest. Vzz is the tensor's principal value of largest size. A coupling is the size of eQVzz/h, for the isotope's tabulated quadrupole moment Q (Stone, IAEA, INDC(NDS)-0833, 2021).", "The gradients are those of the magnetic state, whose order, uneven filling of the orbitals or slight distortion can give a site a gradient or an asymmetry that the structure's symmetry forbids. Where it makes a site's atoms differ, the largest is given. An NQR line leaves out the hyperfine field of that order, which would split it."], "caution": "Some of these results are doubtful; see the notes after them.", "values": {"sites": {"Sc": {"Vzz_1e21_V_per_m2": -1.54, "asymmetry": 0.0, "isotope": "45Sc", "quadrupole_coupling_size_MHz": 8.17, "highest_NQR_line_MHz": 1.75}, "Zr": {"Vzz_1e21_V_per_m2": -3.95, "asymmetry": 0.45, "isotope": "91Zr", "quadrupole_coupling_size_MHz": 16.8, "highest_NQR_line_MHz": 4.86}, "Ga": {"Vzz_1e21_V_per_m2": -8.06, "asymmetry": 0.15, "isotope": "69Ga", "quadrupole_coupling_size_MHz": 33.3, "highest_NQR_line_MHz": 16.7}, "Al": {"Vzz_1e21_V_per_m2": -2.78, "asymmetry": 0.27, "Vzz_axis": "at 42° to its shortest bond (to Zr)", "isotope": "27Al", "quadrupole_coupling_size_MHz": 9.86, "highest_NQR_line_MHz": 2.92}}}, "structure": {"cell": {"a": 5.102, "b": 3.026, "c": 5.116, "beta": 106.68}, "sites": [["Sc", "1a", 0, 0, 0], ["Zr", "1g", 0.5, 0, 0.5], ["Ga", "1e", 0.5, 0.5, 0], ["Al", "1f", 0, 0.5, 0.5]], "relaxed_in": "r²SCAN", "starting_structure": "a calculated one from the Alexandria database"}, "ground_state": {"method": "r²SCAN", "program": "dft", "energy_above_hull_meV_per_atom": 108, "magnetic_order": "antiferromagnetic"}, "notes_on_the_results": {"notes": ["By Löwdin's projections, Al's p orbital along the axis of Vzz holds 0.94 electrons, and the two across it 0.74 each on average. These counts move charge from anions to cations, so they compare only between sites with like neighbours, and to about 0.03 electron. In our tests an imbalance of under 0.2 electron followed the gradient poorly.", "At Sc, Zr and Ga, a coarser mesh of k-points may change the gradient by up to a quarter, or by 0.04 × 10²¹ V/m² where it is small.", "The remaining notes are on the crystal's structure and ground state.", "DFT often gives a metal weak moments that the real one lacks, so this one's may not be real."]}, "run_times": {"this_property": ["r²SCAN single point with electric field gradients, 2 runs (8 atoms, spin-polarised): 92 s (1,260 k-points) and 2.0 min (2,520 k-points) on 16 vCPUs.", "r²SCAN single point (8 atoms, 1,344 k-points, spin-polarised): 78 s on 16 vCPUs (AMD EPYC).", "Together these used 78 vCPU-minutes."]}}